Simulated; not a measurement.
{"formula": "Ti2Se3S", "space_group": "P-3m1", "property": "one free layer's structure and bands, and the energy to peel it off the crystal", "method": {"name": "r²SCAN+rVV10", "program": "dft", "known_error": "In our tests its exfoliation energies lay within the wide scatter of measurements for three crystals and 35% under the one measurement for a fourth, and of gapless layers only graphene has been compared, whose work function it put 0.3 eV too low."}, "notes": ["The layer's values leave out spin–orbit coupling.", "The shortest contact between the crystal's layers is Se–Se.", "The layer was relaxed with about 14 Å of vacuum between its images, keeping its symmetry, and wasn't tested for distortions or unstable vibrations. Its cell is converged to about 0.3% by its stress, with any steps made between relaxations in fixed cells.", "The space group and the ground state are the bulk crystal's, as are the sizes of the errors in the later notes, though their warnings about the method hold for the layer too."], "values": {"exfoliation_energy_meV_per_Å2": 21.4, "exfoliation_energy_meV_per_atom": 76, "layer_band_gap_eV": 0.0, "layer_work_function_eV": 5.56, "layer_magnetic_order": "none", "layer_thickness_between_outermost_nuclei_Å": 3.09, "layer_strain_when_freed_percent": 0.0, "layer_spacing_in_the_crystal_Å": 6.04, "shortest_contact_between_layers_Å": 3.57}, "structure": {"free_layer": {"layer_group_in_its_standard_setting": "p-3m1", "cell": {"a": 7.01, "b": 7.01, "gamma": 120.0}, "columns": ["element", "x", "y", "height_Å"], "atoms": [["Ti", 0.0, 0.0, 0.0], ["Ti", 0.0, 0.5, 0.0], ["Ti", 0.5, 0.0, 0.0], ["Ti", 0.5, 0.5, 0.0], ["Se", 0.3325, 0.1663, -1.547], ["Se", 0.8337, 0.1663, -1.547], ["Se", 0.8337, 0.6675, -1.547], ["Se", 0.1663, 0.3325, 1.547], ["Se", 0.1663, 0.8337, 1.547], ["Se", 0.6675, 0.8337, 1.547], ["S", 0.3333, 0.6667, -1.339], ["S", 0.6667, 0.3333, 1.339]], "relaxed_in": "r²SCAN+rVV10"}, "bulk_crystal": {"cell": {"a": 7.01, "c": 6.036}, "sites": [["Ti", "1a", 0, 0, 0], ["Ti", "3e", 0.5, 0, 0], ["Se", "6i", 0.1665, 0.8335, 0.2558], ["S", "2d", "1/3", "2/3", 0.777]], "relaxed_in": "r²SCAN+rVV10", "starting_structure": "a calculated one from the Alexandria database"}}, "ground_state": {"method": "r²SCAN+rVV10", "program": "dft", "energy_above_hull_meV_per_atom": 4, "magnetic_order": "none"}, "notes_on_the_results": {"notes": ["The layer's bands touch or nearly do, so in this method any gap is under 0.05 eV."]}, "run_times": {"this_property": ["r²SCAN+rVV10 single point, 10 runs (12 atoms): from 12 s to 34 s (both of those: 704 k-points) on 16 vCPUs (AMD EPYC), summing to 3.4 min.", "r²SCAN+rVV10 single point, 2 runs (12 atoms, 64 k-points, cell with vacuum): 17 to 21 s each on 4 vCPUs (AMD EPYC).", "r²SCAN+rVV10 relaxation in a fixed cell, 2 runs (12 atoms, 64 k-points, cell with vacuum, 4 steps): 12 to 14 s each on 16 vCPUs (AMD EPYC).", "r²SCAN+rVV10 single point with band energies, 3 runs (12 atoms, 64 k-points, cell with vacuum): from 10 s (bands at 28 k-points) to 17 s (bands at 57 k-points) on 16 vCPUs (AMD EPYC), summing to 42 s.", "Together these used 75 vCPU-minutes."]}}